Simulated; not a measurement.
{"formula": "SnBi3", "space_group": "R-3m", "property": "Mössbauer parameters", "of": {"nucleus": "119Sn"}, "method": {"name": "r²SCAN+rVV10", "program": "dft", "known_error": "In our tests its isomer shifts missed 27 measured ones by 0.12 mm/s on average, and its splittings were typically a quarter off, and too large for tin(II)."}, "notes": ["The parameters are for atoms at rest. Velocities are for the γ ray of 23.87 keV. The splitting has the sign of eQVzz, for the excited level's tabulated quadrupole moment Q of −132 mb (Stone, IAEA, INDC(NDS)-0833, 2021).", "The isomer shift is against CaSnO₃ or SnO₂, from the density at the nucleus by a straight line that is fitted to the measured shifts of 27 sites. How well it ranks similar crystals hasn't been tested.", "Spin–orbit coupling is left out, which can move the gradients at and beside Sn and Bi. In our tests it moved some heavy elements' by next to nothing, and Bi's in Bi₂Se₃ by over half."], "values": {"sites": {"Sn": {"isomer_shift_mm_per_s": 2.65, "quadrupole_splitting_mm_per_s": -0.2, "Vzz_1e21_V_per_m2": 2.36, "asymmetry": 0, "Vzz_axis": "along c"}}}, "structure": {"cell": {"a": 8.876, "c": 11.759}, "sites": [["Sn", "6c", 0, 0, 0.2369], ["Bi", "18h", 0.1655, 0.8345, 0.5701]], "relaxed_in": "r²SCAN+rVV10", "starting_structure": "a guess, made by putting other elements into another crystal's structure, and relaxing or resizing it with learned potentials"}, "ground_state": {"method": "r²SCAN+rVV10", "program": "dft", "energy_above_hull_meV_per_atom": 62, "magnetic_order": "none"}, "notes_on_the_results": {"notes": ["By Löwdin's projections, Sn's valence shell holds 1.67 s and 2.37 p electrons, of which the p orbital along the axis of Vzz holds 0.79 electrons, and the two across it 0.79 each on average. These counts move charge from anions to cations, so they compare only between sites with like neighbours, and to about 0.03 electron. In our tests an imbalance of under 0.2 electron followed the gradient poorly. In a few test crystals an s electron was worth about +3.6 mm/s of shift, and a p electron −0.4.", "The remaining notes are on the crystal's structure and ground state.", "Spin–orbit coupling takes the ground state's density of states at the Fermi level from 0.37 to 0.47 per eV per atom."]}, "run_times": {"this_property": ["r²SCAN+rVV10 single point with electric field gradients, 2 runs (8 atoms): 11 s (686 k-points) and 15 s (1,600 k-points) on 16 vCPUs (AMD EPYC).", "r²SCAN+rVV10 single point (8 atoms, 500 k-points): 12 s on 16 vCPUs (AMD EPYC).", "Together these used 10 vCPU-minutes."]}}